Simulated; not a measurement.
{"formula": "C", "space_group": "P6_3/mmc", "property": "optical response and colour of a metal", "method": {"name": "r²SCAN+rVV10", "program": "dft", "known_error": "In our tests on 21 metals, its reflectance near 633 nm missed the measured one by 4 percentage points in the median, but by 19 to 28 in copper, TiN and AuAl₂, and in an earlier test by 38 in VN."}, "notes": ["The spectrum is that of independent particles, without local fields or spin–orbit coupling. The free electrons' damping isn't calculated, but taken as 0.1 eV. The transitions between bands are smeared by 0.1 eV, and their lifetimes, which would smooth peaks and dips, are left out.", "A reflectance is a flat surface's at normal incidence, and the colour is that of its mirror reflection in daylight. They and ε are means over polarisations. The film is free-standing and has that mean ε, and the sunlight is AM1.5G. The sphere is far smaller than the wavelength, and a value for a range is a mean over photon energy. The dip is the lowest clear local minimum from 390 to 750 nm, and its place is only rough.", "Local fields would change ε most for light polarised perpendicular to its layers."], "caution": "Some of these results are doubtful; see the notes after them.", "values": {"unscreened_plasma_energy_of_free_electrons_eV": null, "polarisation_of_plasmon_and_onset": "none, as they are those of the mean ε", "lowest_plasmon_eV": null, "interband_onset_eV": null, "reflectance_percent": {"450 nm": 24, "550 nm": 24, "633 nm": 25, "650 nm": 25}, "permittivity_at_633_nm": {"ε1": 4.7, "ε2": 5.8}, "dip_in_reflectance": {"wavelength_nm": 460, "reflectance_percent": 24}, "interband_ε2": {"0.5 eV": 18, "0.75 eV": 14, "1 eV": 10, "1.25 eV": 8.0, "1.5 eV": 6.8, "2 eV": 5.8, "3 eV": 5.4, "5 eV": 3.6}, "colour_CIELAB": {"L*": 56, "a*": 1, "b*": 1, "C*": 1}, "sunlight_absorbed_by_an_opaque_piece_percent": 72, "daylight_through_a_10_nm_film_percent": 57, "width_of_hyperbolic_range_eV": 0.0, "absorption_of_a_small_sphere_in_water_um2_per_um3": {"400 to 700 nm": 10, "700 to 1350 nm": 5.9}, "mean_interband_ε2_from_800_to_2500_nm": 11}, "structure": {"cell": {"a": 2.455, "c": 6.679}, "sites": [["C", "2b", 0, 0, 0.25], ["C", "2c", "1/3", "2/3", 0.25]], "relaxed_in": "r²SCAN+rVV10", "starting_structure": "a measured one from the Crystallography Open Database"}, "ground_state": {"method": "r²SCAN+rVV10", "program": "dft", "energy_above_hull_meV_per_atom": 0, "magnetic_order": "none"}, "notes_on_the_results": {"notes": ["In this method it is a semimetal, whose few free carriers depend on how the Fermi level is smeared. Their plasma energy comes out about 0.8 eV (1.0 across c and 0.1 along c), which is too rough to count as a value, and the plasmon gets none either.", "Up to 8 eV, the mean ε₂ of the transitions between bands has a local peak of 11 at 4.4 eV. It is already over 1 at 0.3 eV, the lowest energy that is looked at, so no onset is given.", "At 633 nm, by axis, ε is 5.4 + 8.5i across c and 3.1 + 0.46i along c. Depending on the polarisation, it reflects 33% across c and 8% along c, a contrast of 25 points.", "The absorption of a small sphere of it in water has no strong, clear peak between 0.5 and 5 eV, but rises to 68 μm² per μm³ by 5 eV. The sphere's plasmon needs ε₁ near −3.5 and a small ε₂.", "From 4.35 eV to 7.09 eV, ε₁ is negative for one polarisation and positive for another. But to count as hyperbolic it has to be larger in size than ε₂ in both, and no such range is 0.05 eV wide. Within that stretch it comes nearest at 5.56 eV, where ε is −2.7 + 2.8i across c and 2.7 + 0.21i along c.", "The remaining notes are on the crystal's structure and ground state.", "The ground state's bands, in r²SCAN+rVV10, touch or overlap only slightly, and that functional can close a real gap."]}, "run_times": {"this_property": ["r²SCAN+rVV10 single point with independent-particle optics (4 atoms, 2,268 k-points, 14 empty bands): 6.3 min on 4 vCPUs (AMD EPYC)."]}}